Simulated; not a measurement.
{"formula": "AgAsSeO6", "space_group": "P312", "property": "orbital make-up of the electronic states", "method": {"name": "r²SCAN, with Löwdin's projections of the states", "program": "our DFT code", "known_error": "In our tests on 61 crystals, our DFT code and VASP agreed within 0.05 eV on a centre and 1 point on a share nine times in ten, but another choice of orbitals often changes a share by 10 to 60% of itself, and typically moves a centre by 0.1 eV, or by 0.3 for an early metal's d and 0.7 for a metal's p."}, "notes": ["Our DFT code projects the states on free atoms' orbitals, made orthogonal by Löwdin's method, and our own script averages over energy, so counts and shares are approximate.", "A shell's centre is the mean energy of the middle 80% of its filled states, over all its element's atoms, and its marks are the means around their 10% and 90% points. Its count includes its share of the bonds, so a formally empty shell has one too.", "What a shell has below the lowest energy that is counted, as in the 2s bands of N, O and F, is left out, so its count can be short.", "Energies are from the valence-band top, and states are counted down to −12 eV, or −17 for As 4s. A shell may have gaps between its marks, so its centre is a mean and needn't be a level. Weight in a distant band can pull a mark far out, and the centre too.", "The shares of the highest filled and the lowest empty state are means over any states that are degenerate with them. Those within 0.3 eV can differ, since a flatter band nearby can outweigh that state.", "These states are calculated without spin–orbit coupling, which would split Se 4p.", "The remaining notes are on the crystal's structure and ground state.", "r²SCAN puts Cu's and Ag's filled d levels too high, so such a compound's gap is typically 0.8 to 1.5 eV too narrow, and can close."], "caution": "Some of these results are doubtful; see the notes after them.", "structure": {"cell": {"a": 4.823, "c": 5.36}, "sites": [["Ag", "1a", 0, 0, 0], ["As", "1d", "1/3", "2/3", 0.5], ["Se", "1f", "2/3", "1/3", 0.5], ["O", "6l", 0.38, 0.0044, 0.3081]], "relaxed_in": "r²SCAN", "starting_structure": "a calculated one from the Alexandria database"}, "values": {"filled_shells": {"Ag 4d": {"electrons_per_atom": 9.9, "centre_eV": -1.1, "lower_mark_eV": -2.8, "upper_mark_eV": -0.3}, "As 4s": {"electrons_per_atom": 0.7, "centre_eV": -11.32, "lower_mark_eV": -14.5, "upper_mark_eV": -9.0}, "As 4p": {"electrons_per_atom": 1.1, "centre_eV": -6.99, "lower_mark_eV": -8.9, "upper_mark_eV": -4.6}, "Se 4p": {"electrons_per_atom": 1.5, "centre_eV": -7.92, "lower_mark_eV": -9.3, "upper_mark_eV": -5.6}, "O 2p": {"electrons_per_atom": 4.7, "centre_eV": -4.23, "lower_mark_eV": -8.1, "upper_mark_eV": -2.1}}, "shares_within_0.3_eV_of_the_valence_band_top_percent": {"Ag 4d": 72, "O 2p": 25, "the rest": 3}, "shares_within_0.3_eV_of_the_conduction_band_bottom_percent": {"O 2p": 36, "As 4s": 7, "the rest": 57}, "shares_of_the_highest_filled_state_percent": {"Ag 4d": 69, "O 2p": 29, "the rest": 2}, "shares_of_the_lowest_empty_state_percent": {"O 2p": 31, "As 4s": 7, "the rest": 61}}, "ground_state": {"method": "r²SCAN", "program": "our DFT code", "energy_above_hull_meV_per_atom": 42, "magnetic_order": "none"}, "notes_on_the_results": {"notes": ["The rest of the states lies in shells that aren't named, such as most elements' outer s, or in no orbital, as between the atoms. At the conduction-band bottom it is so large that the named shells are a poor description. Most metals' empty p shells aren't projected on, so their neighbours' counts and shares take in part of that weight."]}, "run_times": {"this_property": ["Our DFT code, r²SCAN single point with density of states (9 atoms, 294 k-points, 1,859-point k-mesh for the density of states): 12 s on 16 vCPUs (AMD EPYC)."]}}